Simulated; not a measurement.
{"series": "on α-cristobalite SiO₂(101) with 4.9 single silanols per nm²: first HfCl₄ binds at O–H and loses Cl as HCl; then H₂O replaces the grafted group's Cl with OH, releasing HCl (three times); and in this step M(NMe₂)₄ binds at the grafted group's O–H and loses NMe₂ as HNMe₂", "what_changes": "the central atom M", "about": "These values are gathered from the members' own records, and the series may have further members that aren't given here. A pair of members is compared in the methods that have both. The methods disagree on it if two put it in opposite orders, each by more than any stated margin, and it's otherwise too close to tell if one is within that margin. Signs are counted likewise. A percentage is null where the mean size is within the margin. Agreement between methods doesn't show that they're right.", "quantities": [{"quantity": "the barrier from the lowest earlier minimum on the surface to the saddle, in eV", "methods_and_checks": ["Plane-wave PAW DFT on slabs in the DFT code, with no zero-point terms. A learned potential proposed the structures, r²SCAN+rVV10 converged them, and any other method is a single point on those. This sort of step missed our check against measurements. Against 4 measured apparent activation energies, of silanes with silica's OH and of water with Al–CH₃, with zero-point terms added, r²SCAN+rVV10 was off by 0.27 eV on average (31% of their mean size), and too low in 2. On the same structures the error was 0.26 eV (30%) in HSE06-D3(BJ), 0.28 eV (33%) in rev-vdW-DF2, 0.48 eV (56%) in RPBE. Of 5 differences over 0.3 eV between those cases, r²SCAN+rVV10 had the right sign in 3, and was off by 0.45 eV (55%) on average. One reference was measured in supercritical CO₂, and one is our slope through two measured rates. No barrier of a metal precursor, or on a nitride, was checked. As a rough test of energies, one molecule's ligand exchanges in r²SCAN+rVV10 released this share of a whole cycle's measured heat, which includes the film's condensation: 72% for Al₂O₃. RPBE has no dispersion term, so can put a state that dispersion binds, as it does a large adsorbed molecule, far too high. The methods' agreement is therefore also counted without it."], "members": [{"member": "Hf", "note": "Its own record lists a doubt. Its largest rise ends at a product far above its lowest. In such a lowest product the bridging O usually keeps an H, and the graft can gain a further bond to the surface, which the value includes.", "r²SCAN+rVV10": 0.22, "HSE06-D3(BJ)": 0.24, "rev-vdW-DF2": 0.23, "RPBE": 0.1, "ωB97M-V": 0.24}, {"member": "Sn", "note": "In such a lowest product the bridging O usually keeps an H, and the graft can gain a further bond to the surface, which the value includes.", "r²SCAN+rVV10": 0.04, "HSE06-D3(BJ)": 0.09, "rev-vdW-DF2": 0.03, "RPBE": 0.11, "ωB97M-V": 0.15}, {"member": "Zr", "note": "Its own record lists a doubt. Its largest rise ends at a product far above its lowest. In such a lowest product the bridging O usually keeps an H, and the graft can gain a further bond to the surface, which the value includes.", "r²SCAN+rVV10": 0.19, "HSE06-D3(BJ)": 0.2, "rev-vdW-DF2": 0.14, "RPBE": 0.13, "ωB97M-V": 0.32}], "agreement": {"margin": 0.03, "all methods but RPBE": {"on_each_member's_sign": {"agree": 2, "disagree": 0, "too_close_to_tell": 1}, "on_each_pair's_order": {"agree": 2, "disagree": 1}}, "all methods": {"on_each_member's_sign": {"agree": 2, "disagree": 0, "too_close_to_tell": 1}, "on_each_pair's_order": {"agree": 0, "disagree": 1, "too_close_to_tell": 2}}, "HSE06-D3(BJ) against r²SCAN+rVV10": {"on_each_member's_sign": {"agree": 3, "disagree": 0}, "on_each_pair's_order": {"agree": 2, "disagree": 0, "too_close_to_tell": 1}, "mean_difference": 0.0267, "mean_absolute_difference_as_percent_of_the_mean_size": 17.8, "mean_absolute_difference_in_changes_between_members_as_percent_of_their_mean_size": 22.2}, "rev-vdW-DF2 against r²SCAN+rVV10": {"on_each_member's_sign": {"agree": 2, "disagree": 0, "too_close_to_tell": 1}, "on_each_pair's_order": {"agree": 2, "disagree": 0, "too_close_to_tell": 1}, "mean_difference": -0.0167, "mean_absolute_difference_as_percent_of_the_mean_size": 15.6, "mean_absolute_difference_in_changes_between_members_as_percent_of_their_mean_size": 33.3}, "ωB97M-V against r²SCAN+rVV10": {"on_each_member's_sign": {"agree": 3, "disagree": 0}, "on_each_pair's_order": {"agree": 2, "disagree": 0, "too_close_to_tell": 1}, "mean_difference": 0.0867, "mean_absolute_difference_as_percent_of_the_mean_size": 57.8, "mean_absolute_difference_in_changes_between_members_as_percent_of_their_mean_size": 61.1}, "RPBE against r²SCAN+rVV10": {"on_each_member's_sign": {"agree": 3, "disagree": 0}, "on_each_pair's_order": {"agree": 0, "disagree": 0, "too_close_to_tell": 3}, "mean_difference": -0.0367, "mean_absolute_difference_as_percent_of_the_mean_size": 55.6, "mean_absolute_difference_in_changes_between_members_as_percent_of_their_mean_size": 105.6}}}, {"quantity": "the largest rise on the whole way from the reactants to the products, any desorption included, in eV", "methods_and_checks": ["Plane-wave PAW DFT on slabs in the DFT code, with no zero-point terms. A learned potential proposed the structures, r²SCAN+rVV10 converged them, and any other method is a single point on those. This sort of step missed our check against measurements. Against 4 measured apparent activation energies, of silanes with silica's OH and of water with Al–CH₃, with zero-point terms added, r²SCAN+rVV10 was off by 0.27 eV on average (31% of their mean size), and too low in 2. On the same structures the error was 0.26 eV (30%) in HSE06-D3(BJ), 0.28 eV (33%) in rev-vdW-DF2, 0.48 eV (56%) in RPBE. Of 5 differences over 0.3 eV between those cases, r²SCAN+rVV10 had the right sign in 3, and was off by 0.45 eV (55%) on average. One reference was measured in supercritical CO₂, and one is our slope through two measured rates. No barrier of a metal precursor, or on a nitride, was checked. As a rough test of energies, one molecule's ligand exchanges in r²SCAN+rVV10 released this share of a whole cycle's measured heat, which includes the film's condensation: 72% for Al₂O₃. RPBE has no dispersion term, so can put a state that dispersion binds, as it does a large adsorbed molecule, far too high. The methods' agreement is therefore also counted without it."], "members": [{"member": "Hf", "note": "Its own record lists a doubt. Its largest rise ends at a product far above its lowest. In such a lowest product the bridging O usually keeps an H, and the graft can gain a further bond to the surface, which the value includes.", "r²SCAN+rVV10": 1.43, "HSE06-D3(BJ)": 1.32, "rev-vdW-DF2": 1.28, "RPBE": 0.36, "ωB97M-V": 1.5}, {"member": "Sn", "note": "In such a lowest product the bridging O usually keeps an H, and the graft can gain a further bond to the surface, which the value includes.", "r²SCAN+rVV10": 1.25, "HSE06-D3(BJ)": 1.14, "rev-vdW-DF2": 1.08, "RPBE": 0.26, "ωB97M-V": 1.25}, {"member": "Zr", "note": "Its own record lists a doubt. Its largest rise ends at a product far above its lowest. In such a lowest product the bridging O usually keeps an H, and the graft can gain a further bond to the surface, which the value includes.", "r²SCAN+rVV10": 1.38, "HSE06-D3(BJ)": 1.32, "rev-vdW-DF2": 1.25, "RPBE": 0.29, "ωB97M-V": 1.44}], "agreement": {"margin": 0.03, "all methods but RPBE": {"on_each_member's_sign": {"agree": 3, "disagree": 0}, "on_each_pair's_order": {"agree": 2, "disagree": 0, "too_close_to_tell": 1}}, "all methods": {"on_each_member's_sign": {"agree": 3, "disagree": 0}, "on_each_pair's_order": {"agree": 1, "disagree": 0, "too_close_to_tell": 2}}, "HSE06-D3(BJ) against r²SCAN+rVV10": {"on_each_member's_sign": {"agree": 3, "disagree": 0}, "on_each_pair's_order": {"agree": 2, "disagree": 0, "too_close_to_tell": 1}, "mean_difference": -0.0933, "mean_absolute_difference_as_percent_of_the_mean_size": 6.9, "mean_absolute_difference_in_changes_between_members_as_percent_of_their_mean_size": 27.8}, "rev-vdW-DF2 against r²SCAN+rVV10": {"on_each_member's_sign": {"agree": 3, "disagree": 0}, "on_each_pair's_order": {"agree": 2, "disagree": 0, "too_close_to_tell": 1}, "mean_difference": -0.15, "mean_absolute_difference_as_percent_of_the_mean_size": 11.1, "mean_absolute_difference_in_changes_between_members_as_percent_of_their_mean_size": 22.2}, "ωB97M-V against r²SCAN+rVV10": {"on_each_member's_sign": {"agree": 3, "disagree": 0}, "on_each_pair's_order": {"agree": 3, "disagree": 0}, "mean_difference": 0.0433, "mean_absolute_difference_as_percent_of_the_mean_size": 3.2, "mean_absolute_difference_in_changes_between_members_as_percent_of_their_mean_size": 38.9}, "RPBE against r²SCAN+rVV10": {"on_each_member's_sign": {"agree": 3, "disagree": 0}, "on_each_pair's_order": {"agree": 2, "disagree": 0, "too_close_to_tell": 1}, "mean_difference": -1.05, "mean_absolute_difference_as_percent_of_the_mean_size": 77.6, "mean_absolute_difference_in_changes_between_members_as_percent_of_their_mean_size": 55.6}}}, {"quantity": "the saddle's energy from the gas, in eV", "methods_and_checks": ["Plane-wave PAW DFT on slabs in the DFT code, with no zero-point terms. A learned potential proposed the structures, r²SCAN+rVV10 converged them, and any other method is a single point on those. This sort of step missed our check against measurements. Against 4 measured apparent activation energies, of silanes with silica's OH and of water with Al–CH₃, with zero-point terms added, r²SCAN+rVV10 was off by 0.27 eV on average (31% of their mean size), and too low in 2. On the same structures the error was 0.26 eV (30%) in HSE06-D3(BJ), 0.28 eV (33%) in rev-vdW-DF2, 0.48 eV (56%) in RPBE. Of 5 differences over 0.3 eV between those cases, r²SCAN+rVV10 had the right sign in 3, and was off by 0.45 eV (55%) on average. One reference was measured in supercritical CO₂, and one is our slope through two measured rates. No barrier of a metal precursor, or on a nitride, was checked. As a rough test of energies, one molecule's ligand exchanges in r²SCAN+rVV10 released this share of a whole cycle's measured heat, which includes the film's condensation: 72% for Al₂O₃. RPBE has no dispersion term, so can put a state that dispersion binds, as it does a large adsorbed molecule, far too high. The methods' agreement is therefore also counted without it."], "members": [{"member": "Hf", "note": "Its own record lists a doubt. Its largest rise ends at a product far above its lowest. In such a lowest product the bridging O usually keeps an H, and the graft can gain a further bond to the surface, which the value includes.", "r²SCAN+rVV10": -1.95, "HSE06-D3(BJ)": -1.78, "rev-vdW-DF2": -1.6, "RPBE": 0.17, "ωB97M-V": -1.98}, {"member": "Sn", "note": "In such a lowest product the bridging O usually keeps an H, and the graft can gain a further bond to the surface, which the value includes.", "r²SCAN+rVV10": -1.63, "HSE06-D3(BJ)": -1.4, "rev-vdW-DF2": -1.39, "RPBE": 0.18, "ωB97M-V": -1.42}, {"member": "Zr", "note": "Its own record lists a doubt. Its largest rise ends at a product far above its lowest. In such a lowest product the bridging O usually keeps an H, and the graft can gain a further bond to the surface, which the value includes.", "r²SCAN+rVV10": -2.01, "HSE06-D3(BJ)": -1.83, "RPBE": 0.25, "ωB97M-V": -1.99}]}, {"quantity": "the adsorption energy, in eV", "methods_and_checks": ["Plane-wave PAW DFT on slabs in the DFT code, with no zero-point terms. A learned potential proposed the structures, r²SCAN+rVV10 converged them, and any other method is a single point on those. This sort of step missed our check against measurements. Against 4 measured apparent activation energies, of silanes with silica's OH and of water with Al–CH₃, with zero-point terms added, r²SCAN+rVV10 was off by 0.27 eV on average (31% of their mean size), and too low in 2. On the same structures the error was 0.26 eV (30%) in HSE06-D3(BJ), 0.28 eV (33%) in rev-vdW-DF2, 0.48 eV (56%) in RPBE. Of 5 differences over 0.3 eV between those cases, r²SCAN+rVV10 had the right sign in 3, and was off by 0.45 eV (55%) on average. One reference was measured in supercritical CO₂, and one is our slope through two measured rates. No barrier of a metal precursor, or on a nitride, was checked. As a rough test of energies, one molecule's ligand exchanges in r²SCAN+rVV10 released this share of a whole cycle's measured heat, which includes the film's condensation: 72% for Al₂O₃. RPBE has no dispersion term, so can put a state that dispersion binds, as it does a large adsorbed molecule, far too high. The methods' agreement is therefore also counted without it."], "members": [{"member": "Hf", "note": "Its own record lists a doubt. Its largest rise ends at a product far above its lowest. In such a lowest product the bridging O usually keeps an H, and the graft can gain a further bond to the surface, which the value includes.", "r²SCAN+rVV10": -2.17, "HSE06-D3(BJ)": -2.02, "rev-vdW-DF2": -1.82, "RPBE": 0.07, "ωB97M-V": -2.22}, {"member": "Sn", "note": "In such a lowest product the bridging O usually keeps an H, and the graft can gain a further bond to the surface, which the value includes.", "HSE06-D3(BJ)": -1.49, "rev-vdW-DF2": -1.42, "RPBE": 0.07, "ωB97M-V": -1.56}, {"member": "Zr", "note": "Its own record lists a doubt. Its largest rise ends at a product far above its lowest. In such a lowest product the bridging O usually keeps an H, and the graft can gain a further bond to the surface, which the value includes.", "r²SCAN+rVV10": -2.2, "HSE06-D3(BJ)": -2.03, "rev-vdW-DF2": -1.81, "RPBE": 0.12, "ωB97M-V": -2.31}]}, {"quantity": "the reaction energy, in eV", "methods_and_checks": ["Plane-wave PAW DFT on slabs in the DFT code, with no zero-point terms. A learned potential proposed the structures, r²SCAN+rVV10 converged them, and any other method is a single point on those. This sort of step missed our check against measurements. Against 4 measured apparent activation energies, of silanes with silica's OH and of water with Al–CH₃, with zero-point terms added, r²SCAN+rVV10 was off by 0.27 eV on average (31% of their mean size), and too low in 2. On the same structures the error was 0.26 eV (30%) in HSE06-D3(BJ), 0.28 eV (33%) in rev-vdW-DF2, 0.48 eV (56%) in RPBE. Of 5 differences over 0.3 eV between those cases, r²SCAN+rVV10 had the right sign in 3, and was off by 0.45 eV (55%) on average. One reference was measured in supercritical CO₂, and one is our slope through two measured rates. No barrier of a metal precursor, or on a nitride, was checked. As a rough test of energies, one molecule's ligand exchanges in r²SCAN+rVV10 released this share of a whole cycle's measured heat, which includes the film's condensation: 72% for Al₂O₃. RPBE has no dispersion term, so can put a state that dispersion binds, as it does a large adsorbed molecule, far too high. The methods' agreement is therefore also counted without it."], "members": [{"member": "Hf", "note": "Its own record lists a doubt. Its largest rise ends at a product far above its lowest. In such a lowest product the bridging O usually keeps an H, and the graft can gain a further bond to the surface, which the value includes.", "HSE06-D3(BJ)": -2.29, "rev-vdW-DF2": -2.03, "RPBE": -0.93, "ωB97M-V": -2.55}, {"member": "Sn", "note": "In such a lowest product the bridging O usually keeps an H, and the graft can gain a further bond to the surface, which the value includes.", "HSE06-D3(BJ)": -1.59, "rev-vdW-DF2": -1.43, "RPBE": -0.81, "ωB97M-V": -1.62}, {"member": "Zr", "note": "Its own record lists a doubt. Its largest rise ends at a product far above its lowest. In such a lowest product the bridging O usually keeps an H, and the graft can gain a further bond to the surface, which the value includes.", "HSE06-D3(BJ)": -2.32, "rev-vdW-DF2": -2.08, "RPBE": -1.0, "ωB97M-V": -2.58}]}]}